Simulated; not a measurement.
{"what": "Modifying a surface, as before an etch: O replaced by 2 F, on bare monoclinic ZrO₂(-111)", "coverage": "1 exchange in the cell, which is 0.8 per nm², or 1/3 for each (1×1) cell of the unreconstructed face", "series": "The coverage changes, through 1, 2, 4, 7, 9 and 14 in the cell.", "method": "Plane-wave PAW DFT in our DFT code, with a smooth cutoff centred on 570 eV, a Γ-centred 2×2 mesh, a dipole correction, and Gaussian smearing of 0.02 eV, extrapolated to zero. Slabs and gases were relaxed in r²SCAN+rVV10. RPBE, rev-vdW-DF2 and HSE06 are single points on the r²SCAN+rVV10 structures and lattice, and of those only rev-vdW-DF2 has dispersion. The cell keeps the untreated lattice, so a modified layer can be strained. Energies have no zero-point, thermal or spin–orbit terms, and none is a barrier. Each slab's energy had a search for lower electronic states, spin-polarised ones included (a lighter one in HSE06). Each gas is the lowest of a few shapes, in each functional's own lowest spin, which needn't be the measured ground state.", "starting_surface": "Zr₃₆O₇₂, over 133.1 Å². The slab was cut from the bulk crystal, with 3 trilayers, of which the lowest is held. Its back is bare and relaxed.", "search": "Basin hopping with short anneals, on the learned potentials PET-MAD-XS and PET-MAD-S (1.6), which have no spin, tried 5,772 structures, with the added atoms on the surface, in its bonds and beneath it. The lowest structures on like materials and with other added elements were also tried here, first on a learned potential. The surface's own atoms could move, but none was added or lost beyond the exchange, which fixes only the net composition. A structure didn't count if a molecule had come off, if two like added atoms had bonded, if one lay among the held atoms, or if it stood over 6 Å above the starting top. DFT calculated 16 of them and relaxed 6, with PET-MAD-S choosing the optimiser's steps. The lowest in this cell needn't be the real surface's form, nor one that it can reach.", "known_errors": "This surface's values haven't been checked against measurements. On elemental metals, r²SCAN+rVV10 overbound 14 measured adatoms by a mean 12% of their bonds (0.41 eV), and RPBE erred by 5%. Against nine measured enthalpies of reactions among main-group gases, the bare electronic energies were off by a mean 2% (0.16 eV) in r²SCAN+rVV10, 8% in RPBE, 5% in rev-vdW-DF2 and 2% in HSE06. Against four of tungsten's fluorides, which also lack spin–orbit coupling, r²SCAN+rVV10 overbound by a mean 7% (0.9 eV). Removal energies haven't been checked against measurements, and aren't etch rates. They can jump by several eV between coverages, with how well the hole heals. Of about 1,600 whose remaining atoms another calculation also reached, a fifth were over 10% lower with the rest in its lowest known form. RPBE's removal energies can be far below the others'. In one test each on Si, TiN and HfO₂, relaxing the slabs in RPBE at its own volume raised them by 1, 5 and 19% (up to 0.65 eV), which closed under a fifth of that difference. A second search, twice as hard and from another seed, ended over 0.05 eV a cell above or below the first in 3 of 78 plain overlayers, and in 33 of 76 rebuilt layers. Those 33 differed by a median 3% of the mean reaction energy (0.04 eV), and four by over 10%. On the same structures and one k-point, VASP differed from our DFT code by a mean 0.7% in both 173 reaction energies (0.01 eV) and 100 removal energies (0.03 eV).", "lowest_structure_in_r²SCAN+rVV10": "The added atoms lie on the surface, and break none of its back bonds.", "reaction_energies_eV (negative is downhill)": [{"reaction": "O(surface) + 2 HF(g) → 2 F(surface) + H₂O(g)", "mean_from_the_starting_surface": {"r²SCAN+rVV10": -2.67, "RPBE": -1.88, "rev-vdW-DF2": -2.36, "HSE06": -2.28}, "methods_on_its_sign": "they agree"}, {"reaction": "O(surface) + F₂(g) → 2 F(surface) + 1/2 O₂(g)", "mean_from_the_starting_surface": {"r²SCAN+rVV10": -5.81, "RPBE": -4.92, "rev-vdW-DF2": -5.36, "HSE06": -5.48}, "methods_on_its_sign": "they agree"}], "the_modified_layer": {"about": "All in r²SCAN+rVV10, as means over each group. For the surface's own atoms, two numbers are the values before and after the modification. Bonds are judged by distance. A back bond joins two of the starting surface's atoms, other than H and terminal groups, and counts as broken once it's 25% longer or another atom has gone into it. ICOHP (more negative for a stronger covalent bond, and not a bond energy) and the bond order ICOBI come from our DFT code's own, still provisional projection, and compare only between bonds of the same elements. Bader's charges are left out where their basins are in doubt. Löwdin's depend on the projection, and show only trends.", "added_atoms": [{"atoms": "1 F, bonded to 1 Zr", "height_over_those_Å": 1.54, "Bader_charge_e": -0.78, "Löwdin_charge_e": -0.51, "F–Zr": {"length_Å": 2.061, "ICOHP_eV": -4.49, "ICOBI": 0.52}}, {"atoms": "1 F, bonded to 2 Zr", "height_over_those_Å": 1.28, "Bader_charge_e": -0.78, "Löwdin_charge_e": -0.49, "F–Zr": {"length_Å": 2.162, "ICOHP_eV": -3.45, "ICOBI": 0.38}}], "lowest_and_highest_added_atom_over_the_starting_top_Å": [0.03, 0.21], "mean_distance_to_the_nearest_like_added_atom_Å": {"F": 4.32}, "the_surface's_atoms": [{"atoms": "3 Zr, bonded to 1 F of the added atoms", "rise_Å": -0.03, "Bader_charge_e": [2.65, 2.7], "change_of_Löwdin_charge_e": 0.07, "back_bonds_an_atom": {"before": 6.3, "kept": 5.7, "lost_in_the_exchange": 0.7}, "kept_back_bonds": {"to": "O", "length_Å": [2.174, 2.156], "ICOHP_eV": [-3.96, -4.1], "ICOBI": [0.525, 0.547]}}], "broken_back_bonds_in_the_cell": 0}, "levels_eV": {"about": "The edges are the highest filled and lowest empty levels on the mesh, from the vacuum over the top face. The whole slab's are often states of its untreated back. They are a thin slab's, which may be surface states, and aren't the bulk's ionisation energy or electron affinity.", "edges": {"r²SCAN+rVV10": {"before": {"whole_slab": [-6.85, -2.73]}, "after": {"whole_slab": [-6.92, -2.81]}}, "HSE06": {"before": {"whole_slab": [-7.54, -2.34]}, "after": {"whole_slab": [-7.62, -2.42]}}}, "rise_of_the_vacuum_level_over_the_held_atoms'_potential": {"r²SCAN+rVV10": 0.07, "RPBE": 0.08, "rev-vdW-DF2": 0.07, "HSE06": 0.07}}, "other_structures": {"others_that_r²SCAN+rVV10_relaxed_to_within_0.01_to_0.2_eV_a_cell": 2, "some_with_other_sites_or_bonds (which needn't be the next lowest)": [{"r²SCAN+rVV10_energy_above_this_one_eV_a_cell": 0.55, "added_atoms": "2 F bonded to 2 Zr. Broken bonds of the surface's own: 1. New ones: 2."}]}, "structure": {"about": "Relaxed in r²SCAN+rVV10, in Cartesian Å, and without its 63 deepest atoms.", "cell": [[11.97, 0.0, 0.0], [-4.981, 11.115, 0.0], [0.0, 0.0, 28.0]], "added": ["F 8.14 3.45 11.02", "F 0.41 2.68 10.84"], "others": ["O 6.61 6.31 10.81", "O 1.03 10.11 10.80", "O 4.00 9.18 10.35", "O 3.30 1.76 10.32", "O -2.29 5.49 10.30", "O -1.71 9.11 10.24", "O 3.91 5.38 10.23", "O 9.77 1.63 10.18", "O 5.78 1.65 9.98", "O 6.48 8.97 9.96", "O 0.14 5.21 9.92", "Zr -0.48 11.01 9.91", "Zr 5.15 7.30 9.88", "Zr -1.31 3.58 9.87", "O 0.29 0.21 9.67", "Zr 5.22 10.74 9.65", "O 0.91 7.60 9.64", "Zr -1.11 7.03 9.63", "Zr 4.52 3.36 9.59", "Zr 7.70 2.15 9.48", "Zr 7.74 5.53 9.41", "Zr 2.14 9.29 9.37", "Zr -3.59 9.48 9.37", "Zr 2.03 5.78 9.36", "Zr 1.54 1.79 9.23", "O 6.44 3.96 9.14", "O 8.13 0.11 8.91", "O -3.18 7.47 8.87", "O 2.46 3.77 8.84", "O 3.27 7.37 8.66", "O -2.37 11.08 8.63", "O 9.00 3.64 8.60", "O -0.23 2.82 8.35", "O 0.45 10.30 8.30", "O 6.13 6.66 8.29", "O 5.24 10.36 7.68", "O -1.07 6.65 7.66", "O 4.47 2.84 7.63", "O -4.00 9.40 7.30", "O 7.31 1.99 7.30", "O 1.65 5.70 7.28", "O 2.46 9.32 7.10", "O 1.77 1.89 7.08", "O 8.11 5.60 7.06"]}, "run_times": ["r²SCAN+rVV10 relaxation of the starting surface in our DFT code, with other functionals' single points (108 atoms): 527 s on 16 vCPUs (AMD EPYC).", "r²SCAN+rVV10 relaxations of a gas in our DFT code, with other functionals' single points, 4 runs (2 to 3 atoms): 143 to 1,851 s each on 8 vCPUs (AMD EPYC).", "relaxations with the treatment undone, on the learned potential PET-MAD-S (1.6): 160 s on 16 vCPUs (AMD EPYC).", "HSE06 single points in our DFT code, from r²SCAN+rVV10's states, 2 runs (108 to 109 atoms): 48 to 49 s each on one H200.", "basin hopping on the learned potentials PET-MAD-XS and PET-MAD-S (1.6), 2 runs (109 atoms): 988 to 1,623 s each on 16 vCPUs (AMD EPYC).", "r²SCAN+rVV10 relaxations of a coverage's candidates in our DFT code, with other functionals' single points (109 atoms): 1,985 s on 16 vCPUs (AMD EPYC).", "relaxations with a learned potential, and not DFT, 2 runs (109 atoms): 1 s each on one shared H100.", "a look for atoms to remove, on the learned potential PET-MAD-S (1.6): 1 s on 16 vCPUs (AMD EPYC)."]}